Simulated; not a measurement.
{"what": "Decomposition of Al(C2H5)2(MeCp) in the gas", "formula": "AlC10H17", "abbreviations": {"MeCp": "methylcyclopentadienyl, C6H7"}, "about": "The first step by which one uncharged molecule falls into two, in the gas, which competes with atomic layer deposition. Routes of several steps, chains of radicals, reactions between molecules and those on surfaces weren't searched, and any of them can be far faster. The molecule is a precursor, a co-reactant or a possible by-product of a cycle that deposits a conductor, and may never have been made. Formulas show which atoms are joined, and no multiple bonds.", "method": {"program": "The DFT code, in Gaussian basis sets, with all electrons and scalar relativity (X2C), but for the values that are marked as in plane waves.", "search": "The learned potential OrbMol-v2 searched each species' shapes, conformers and spins. It also ranked the breaking of every bond outside a ring, and the usual eliminations, in which an atom or group moves through a ring of up to six to another that then leaves. It sought the saddles of up to six with low products. DFT followed the loss of each ligand from a metal, and what the potential found likeliest of the rest. Retro-ene steps, those that break two bonds of a ring, and most within one alkyl group weren't searched.", "structures": "The lowest few forms of each low spin, and the saddles, were relaxed in PBE0-D3(BJ), which also gave the harmonic vibrations. That used x2c-TZVPPall on C and H, and the energies' basis on other atoms.", "energies": "Single points on those structures, each with a search for lower electronic states, in x2c-TZVPPall (quadruple zeta from K on) with added diffuse functions, and with no counterpoise correction. Open shells are unrestricted, and so is a singlet where that lowers it. Each species has the spin that is lowest in ωB97M-V, which is the main method, and a saddle has the molecule's. ωB97M(2) is a double hybrid, which can fail badly for a partly filled d shell.", "CCSD(T)": "On restricted Hartree–Fock orbitals, in x2c-TZVPPall, plus MP2's change on going to x2c-QZVPPall with added diffuse functions. Hf to Hg instead have cc-pwCVTZ-PP and cc-pwCVQZ-PP, with core potentials. The valence is correlated, with any shells just under it. It isn't extrapolated to a complete basis.", "plane_waves": "Four functionals that are used on metals' surfaces are shown for comparison, and enter no rate. They are PAW single points on the same structures and spins, with 10 Å or more between periodic images, and cutoffs centred on 510 or 570 eV. RPBE has no dispersion, and optB88-vdW is close kin to rev-vdW-DF2, so their agreement shows little.", "thermal_terms": "An ideal gas of rigid rotors with unscaled harmonic vibrations, in one conformer. The entropy of modes under about 100 cm⁻¹ is damped by Grimme's formula. All the methods share these terms, and the spin–orbit shift.", "charges_and_bond_orders": "Intrinsic charges come from the DFT code's own form of intrinsic atomic orbitals, and bond orders are Wiberg–Mayer indices in similar orbitals.", "rates": "A channel with a saddle has transition-state theory's rate, with no tunnelling. One without is a rough ceiling, as no path was calculated: the equilibrium constant, times the rate at which its products would rejoin at every collision of hard spheres 5 Å across. That ceiling and kT/h cap every channel. A barrier to rejoining, a change of spin or the need to line up can make the real rate lower by powers of ten. Each is then slowed to 100 Pa of N2 by Lindemann and Hinshelwood's formula, with strong collisions and harmonic states. They're forward rates alone, and an error of 10 kJ/mol changes one 8-fold at 300 °C. The shared entropies' error can be tenfold too, and isn't in the spread."}, "check_against_measurements": "A check on 9 measured activation energies (of β-hydride elimination from alkyls of B, Al and Ga, and of the decay of SiH4, Si2H6 and GeH4) missed its marks, as only 5 gave a saddle in PBE0. With ωB97M-V added for such saddles, 9 of the same cases give one, and ωB97M-V is off by a mean of 10 kJ/mol (6.3%), and most on Si2H6, whose saddle lies under its products. Its changes between like molecules are 83% off, and too few are clear for a verdict. On 36 measured main-group bond enthalpies (nearly all to H, halogens or alkyls, and none of them to Ga or In), ωB97M-V is off by a mean of 10 kJ/mol (3.1%), and passes the marks that were set beforehand. Against 5 measured rates of silanes' and aluminium alkyls' eliminations at high pressure, the rates were off by a mean factor of 18.1 in ωB97M-V, 19.8 in PBE0-D3(BJ) and 86.0 in r²SCAN-D4. As free-energy barriers, in ωB97M-V, 8 differences between them of over 0.2 eV (0.68 on average) were 29% off, and 100% had the right sign. So ωB97M-V missed our pass mark (tenfold, with differences under 50% off and 85% right in sign). No transition metal's rate was checked, nor the slowing at low pressure.", "searched": {"starts_of_the_molecule": 36, "channels_ranked_by_the_learned_potential": 28, "saddles_sought": 6, "saddles_that_it_found": 5}, "channels": [{"reaction": "Al(C2H5)2(MeCp) → AlH(C2H5)(MeCp) + C2H4", "how": "H moves from C to Al through a ring of 4 atoms, and the bond between that Al and C breaks", "products_less_the_molecule": {"enthalpy_at_298_K_kJ_per_mol": {"ωB97M-V": 113.8, "PBE0-D3(BJ)": 125.3, "r²SCAN-D4": 118.4, "ωB97M(2)": 113.4, "CCSD(T)": 109.0}, "agreement": "They agree on its sign, and span 16 kJ/mol, or 14% of ωB97M-V's.", "the_same_in_plane_waves": {"rev-vdW-DF2": 105.0, "r²SCAN+rVV10": 119.8, "optB88-vdW": 104.3, "RPBE": 80.3}, "PBE0-D3(BJ)_entropy_at_298_K_and_1_bar_J_per_mol_K": 151}, "saddle": {"notes": "It's the lowest of 32 tries with the learned potential, refined in PBE0-D3(BJ). Only the potential's own saddle, which lies close by, was followed downhill to both sides.", "over_the_molecule": {"enthalpy_at_298_K_kJ_per_mol": {"ωB97M-V": 162.3, "PBE0-D3(BJ)": 153.9, "r²SCAN-D4": 141.0, "ωB97M(2)": 165.0, "CCSD(T)": 161.8}, "agreement": "They agree on its sign, and span 24 kJ/mol, or 15% of ωB97M-V's.", "the_same_in_plane_waves": {"rev-vdW-DF2": 132.3, "r²SCAN+rVV10": 141.4, "optB88-vdW": 130.5, "RPBE": 134.4}, "PBE0-D3(BJ)_entropy_at_298_K_and_1_bar_J_per_mol_K": -9}, "in_PBE0-D3(BJ)": {"imaginary_wavenumber_cm⁻¹": 597, "breaking": [{"bond": "C–H", "length_Å": 1.755, "PBE0_order": 0.26}, {"bond": "Al–C", "length_Å": 2.181, "PBE0_order": 0.38}], "forming": [{"bond": "Al–H", "length_Å": 1.675, "PBE0_order": 0.53}], "atoms_Å": "Al 0.000 0.000 0.000; C -1.856 1.101 -0.314; H -2.618 0.531 0.200; H -1.939 1.184 -1.390; C -1.077 2.008 0.390; H -1.233 2.169 1.449; H -0.569 2.815 -0.121; H 0.512 1.383 0.794; C 0.845 -0.055 -1.775; H 0.254 -0.708 -2.425; H 1.820 -0.537 -1.672; C 1.004 1.324 -2.409; H 1.480 1.270 -3.392; H 0.042 1.823 -2.554; H 1.617 1.983 -1.789; C 0.207 -3.811 -1.340; H 0.714 -4.750 -1.104; H 0.739 -3.361 -2.182; H -0.802 -4.052 -1.676; C 0.177 -2.901 -0.159; C -0.940 -2.259 0.357; H -1.956 -2.373 0.005; C -0.524 -1.386 1.423; H -1.171 -0.956 2.177; C 0.899 -1.570 1.556; H 1.522 -1.083 2.291; C 1.306 -2.472 0.583; H 2.329 -2.757 0.381"}}, "forward_rate_at_300_°C": {"log10_per_s_in_100_Pa_of_N2": {"ωB97M-V": -2.2, "PBE0-D3(BJ)": -1.4, "r²SCAN-D4": -0.2, "ωB97M(2)": -2.4, "CCSD(T)": -2.1}, "in_ωB97M-V": {"at_high_pressure": {"log10_per_s": -2.2, "Arrhenius_energy_kJ_per_mol": 167, "log10_of_the_prefactor_per_s": 13.1}, "log10_of_the_share_of_10_Pa_of_this_reactant_that_this_step_alone_would_split_at_equilibrium": 0.0}}}, {"reaction": "Al(C2H5)2(MeCp) → Al(C2H5)(MeCp) + C2H5", "how": "a ligand leaves the metal", "products_less_the_molecule": {"enthalpy_at_298_K_kJ_per_mol": {"ωB97M-V": 308.1, "PBE0-D3(BJ)": 282.3, "r²SCAN-D4": 267.9, "ωB97M(2)": 304.2, "CCSD(T)": 298.6}, "agreement": "They agree on its sign, and span 40 kJ/mol, or 13% of ωB97M-V's.", "the_same_in_plane_waves": {"rev-vdW-DF2": 275.6, "r²SCAN+rVV10": 268.2, "optB88-vdW": 276.7, "RPBE": 236.0}, "PBE0-D3(BJ)_entropy_at_298_K_and_1_bar_J_per_mol_K": 200}, "ceiling_on_the_forward_rate_at_300_°C": {"log10_per_s_in_100_Pa_of_N2": {"ωB97M-V": -7.7, "PBE0-D3(BJ)": -5.4, "r²SCAN-D4": -4.1, "ωB97M(2)": -7.4, "CCSD(T)": -6.9}, "in_ωB97M-V": {"at_high_pressure": {"log10_per_s": -7.7, "Arrhenius_energy_kJ_per_mol": 306, "log10_of_the_prefactor_per_s": 20.1}, "log10_of_the_share_of_10_Pa_of_this_reactant_that_this_step_alone_would_split_at_equilibrium": -6.8}}}, {"reaction": "Al(C2H5)2(MeCp) → Al(C2H5)2 + MeCp", "how": "a ligand leaves the metal", "products_less_the_molecule": {"enthalpy_at_298_K_kJ_per_mol": {"ωB97M-V": 342.9, "PBE0-D3(BJ)": 319.7, "r²SCAN-D4": 310.7, "ωB97M(2)": 338.9, "CCSD(T)": 331.3}, "agreement": "They agree on its sign, and span 32 kJ/mol, or 9% of ωB97M-V's.", "the_same_in_plane_waves": {"rev-vdW-DF2": 303.6, "r²SCAN+rVV10": 313.7, "optB88-vdW": 300.6, "RPBE": 251.2}, "PBE0-D3(BJ)_entropy_at_298_K_and_1_bar_J_per_mol_K": 206}, "ceiling_on_the_forward_rate_at_300_°C": {"log10_per_s_in_100_Pa_of_N2": {"ωB97M-V": -10.6, "PBE0-D3(BJ)": -8.5, "r²SCAN-D4": -7.7, "ωB97M(2)": -10.3, "CCSD(T)": -9.6}, "in_ωB97M-V": {"at_high_pressure": {"log10_per_s": -10.6, "Arrhenius_energy_kJ_per_mol": 341, "log10_of_the_prefactor_per_s": 20.5}, "log10_of_the_share_of_10_Pa_of_this_reactant_that_this_step_alone_would_split_at_equilibrium": -8.2}}}, {"reaction": "Al(C2H5)2(MeCp) → Al(C2H5)(MeCp)(CH2) + CH3", "how": "a covalent bond breaks", "products_less_the_molecule": {"enthalpy_at_298_K_kJ_per_mol": {"ωB97M-V": 346.5, "PBE0-D3(BJ)": 338.6, "r²SCAN-D4": 310.2, "ωB97M(2)": 349.5, "CCSD(T)": 338.9}, "agreement": "They agree on its sign, and span 39 kJ/mol, or 11% of ωB97M-V's.", "the_same_in_plane_waves": {"rev-vdW-DF2": 341.7, "r²SCAN+rVV10": 311.6, "optB88-vdW": 333.2, "RPBE": 305.9}, "PBE0-D3(BJ)_entropy_at_298_K_and_1_bar_J_per_mol_K": 170}, "ceiling_on_the_forward_rate_at_300_°C": {"log10_per_s_in_100_Pa_of_N2": {"ωB97M-V": -12.4, "PBE0-D3(BJ)": -11.7, "r²SCAN-D4": -9.1, "ωB97M(2)": -12.7, "CCSD(T)": -11.7}, "in_ωB97M-V": {"at_high_pressure": {"log10_per_s": -12.4, "Arrhenius_energy_kJ_per_mol": 351, "log10_of_the_prefactor_per_s": 19.6}, "log10_of_the_share_of_10_Pa_of_this_reactant_that_this_step_alone_would_split_at_equilibrium": -9.2}}}, {"reaction": "Al(C2H5)2(MeCp) → Al(MeCp) + CH3CH2CH2CH3", "how": "an elimination", "products_less_the_molecule": {"enthalpy_at_298_K_kJ_per_mol": {"ωB97M-V": 16.9, "PBE0-D3(BJ)": 20.5, "r²SCAN-D4": 33.1, "ωB97M(2)": 8.9, "CCSD(T)": 14.4}, "agreement": "They agree on its sign, and span 24 kJ/mol, or 143% of ωB97M-V's.", "the_same_in_plane_waves": {"rev-vdW-DF2": 6.2, "r²SCAN+rVV10": 32.8, "optB88-vdW": 13.5, "RPBE": -18.7}, "PBE0-D3(BJ)_entropy_at_298_K_and_1_bar_J_per_mol_K": 147}, "saddle": "In 24 tries the learned potential found no saddle that joins these, which doesn't show that there is none. It has no rate."}], "these_channels_together": {"conditions": "10 Pa of the vapour in 100 Pa of N2. In ωB97M-V at 300 °C the fastest is Al(C2H5)2(MeCp) → AlH(C2H5)(MeCp) + C2H4, which has the rate of its saddle. It's for single molecules, with no oligomer counted.", "fastest_of_them_at_300_°C": "the same in every method", "log10_of_the_forward_rate_per_s": {"100 °C": {"ωB97M-V": -10.3, "PBE0-D3(BJ)": -9.1, "r²SCAN-D4": -7.3, "ωB97M(2)": -10.6, "CCSD(T)": -10.2}, "200 °C": {"ωB97M-V": -5.4, "PBE0-D3(BJ)": -4.4, "r²SCAN-D4": -3.0, "ωB97M(2)": -5.7, "CCSD(T)": -5.3}, "300 °C": {"ωB97M-V": -2.2, "PBE0-D3(BJ)": -1.4, "r²SCAN-D4": -0.2, "ωB97M(2)": -2.4, "CCSD(T)": -2.1}, "400 °C": {"ωB97M-V": 0.1, "PBE0-D3(BJ)": 0.8, "r²SCAN-D4": 1.8, "ωB97M(2)": -0.1, "CCSD(T)": 0.1}}, "spread_across_methods_in_powers_of_ten": {"100 °C": 3.3, "200 °C": 2.6, "300 °C": 2.2, "400 °C": 1.9}, "°C_at_which_the_forward_rate_reaches_0.01_per_s": {"ωB97M-V": 305, "PBE0-D3(BJ)": 275, "r²SCAN-D4": 230, "ωB97M(2)": 315, "CCSD(T)": 305}, "°C_at_which_Al(C2H5)2(MeCp) → AlH(C2H5)(MeCp) + C2H4_alone_would_split_1%_of_10_Pa_of_its_reactant_at_equilibrium": {"ωB97M-V": 100, "PBE0-D3(BJ)": 135, "r²SCAN-D4": 115, "ωB97M(2)": 100, "CCSD(T)": 85}}, "species": [{"species": "Al(C2H5)2(MeCp)", "spin_in_ωB97M-V": "singlet", "in_PBE0-D3(BJ)": {"ligands": [{"ligand": "C2H5", "count": 2, "distances_Å": {"Al–C": [1.98]}, "summed_bond_order": 0.79, "intrinsic_charge_e": -0.38}, {"ligand": "MeCp", "count": 1, "distances_Å": {"Al–C": [2.27, 2.285, 2.289, 2.29, 2.331]}, "summed_bond_order": 1.03, "intrinsic_charge_e": -0.35}], "centre's_charge_e": {"intrinsic": 1.12, "Bader": 2.31}, "dipole_moment_D": 1.14, "highest_filled_level_eV": -5.85, "orbital_gap_eV": 5.56, "zero_point_energy_kJ_per_mol": 632.8, "entropy_at_298_K_J_per_mol_K": 491, "atoms_Å": "Al 0.000 0.000 0.000; C 0.598 1.864 0.297; H -0.198 2.498 -0.116; H 1.429 1.992 -0.412; C 1.009 2.373 1.670; H 0.170 2.361 2.370; H 1.383 3.401 1.643; H 1.797 1.759 2.112; C -0.434 -0.207 -1.925; H -0.637 0.798 -2.311; H -1.358 -0.774 -2.074; C 0.691 -0.841 -2.745; H 0.451 -0.908 -3.811; H 1.621 -0.270 -2.666; H 0.919 -1.856 -2.407; C -1.338 -3.088 -0.432; H -1.470 -4.079 0.011; H -0.777 -3.214 -1.359; H -2.327 -2.707 -0.686; C -0.634 -2.182 0.518; C -1.244 -1.269 1.412; H -2.309 -1.123 1.527; C -0.228 -0.646 2.185; H -0.379 0.112 2.937; C 1.009 -1.113 1.722; H 1.980 -0.795 2.069; C 0.759 -2.050 0.679; H 1.510 -2.589 0.121"}}, {"species": "Al(C2H5)(MeCp)", "spin_in_ωB97M-V": "doublet", "in_PBE0-D3(BJ)": {"ligands": [{"ligand": "C2H5", "count": 1, "distances_Å": {"Al–C": [2.014]}, "summed_bond_order": 0.83, "intrinsic_charge_e": -0.34}, {"ligand": "MeCp", "count": 1, "distances_Å": {"Al–C": [2.252, 2.26, 2.297, 2.327, 2.401]}, "summed_bond_order": 1.13, "intrinsic_charge_e": -0.33}], "centre's_charge_e": {"intrinsic": 0.67, "Bader": 1.52}, "atoms_Å": "Al 0.000 0.000 0.000; C -0.090 -0.163 -2.006; H 0.197 0.816 -2.404; H -1.159 -0.272 -2.231; C 0.718 -1.276 -2.656; H 0.596 -1.292 -3.744; H 1.787 -1.168 -2.457; H 0.422 -2.261 -2.287; C -0.199 0.362 3.422; H -0.423 -0.157 4.357; H -1.048 1.008 3.191; H 0.669 0.999 3.595; C 0.061 -0.607 2.322; C 1.305 -0.875 1.716; H 2.247 -0.429 1.999; C 1.118 -1.839 0.689; H 1.887 -2.248 0.053; C -0.253 -2.145 0.637; H -0.729 -2.823 -0.055; C -0.911 -1.355 1.615; H -1.972 -1.357 1.817"}}, {"species": "C2H5", "spin_in_ωB97M-V": "doublet", "in_PBE0-D3(BJ)": {"bond_lengths_Å": {"C–H": [1.08, 1.09, 1.1], "C–C": [1.48]}, "atoms_Å": "C 0.000 0.000 0.000; H -0.534 0.409 0.847; H -0.582 -0.301 -0.861; C 1.445 -0.302 0.085; H 1.968 0.394 0.744; H 1.925 -0.270 -0.895; H 1.629 -1.309 0.488"}}, {"species": "Al(C2H5)2", "spin_in_ωB97M-V": "doublet", "in_PBE0-D3(BJ)": {"ligands": [{"ligand": "C2H5", "count": 2, "distances_Å": {"Al–C": [1.984]}, "summed_bond_order": 0.85, "intrinsic_charge_e": -0.35}], "centre's_charge_e": {"intrinsic": 0.71, "Bader": 1.47}, "atoms_Å": "Al 0.000 0.000 0.000; C -1.220 0.244 1.545; H -0.840 -0.403 2.347; H -2.203 -0.171 1.297; C -1.346 1.685 2.040; H -0.376 2.104 2.318; H -1.764 2.341 1.272; H -1.996 1.764 2.917; C 1.224 1.495 -0.439; H 1.787 1.693 0.484; H 0.583 2.378 -0.569; C 2.173 1.340 -1.622; H 2.839 0.484 -1.492; H 2.802 2.222 -1.766; H 1.628 1.175 -2.554"}}, {"species": "MeCp", "spin_in_ωB97M-V": "doublet", "in_PBE0-D3(BJ)": {"bond_lengths_Å": {"C–H": [1.08, 1.09], "C–C": [1.35, 1.38, 1.41, 1.45, 1.46, 1.48]}, "atoms_Å": "C 0.000 0.000 0.000; H 0.446 0.921 -0.373; H -1.075 0.029 -0.204; H 0.399 -0.838 -0.580; C 0.255 -0.192 1.443; C 0.974 0.672 2.300; H 1.438 1.600 2.006; C 0.967 0.113 3.557; H 1.430 0.522 4.445; C 0.223 -1.146 3.503; H 0.053 -1.803 4.343; C -0.203 -1.323 2.229; H -0.781 -2.150 1.843"}}, {"species": "Al(C2H5)(MeCp)(CH2)", "spin_in_ωB97M-V": "doublet", "in_PBE0-D3(BJ)": {"ligands": [{"ligand": "CH2", "count": 1, "distances_Å": {"Al–C": [1.946]}, "summed_bond_order": 0.88, "intrinsic_charge_e": -0.37}, {"ligand": "C2H5", "count": 1, "distances_Å": {"Al–C": [1.974]}, "summed_bond_order": 0.8, "intrinsic_charge_e": -0.37}, {"ligand": "MeCp", "count": 1, "distances_Å": {"Al–C": [2.252, 2.256, 2.269, 2.332, 2.334]}, "summed_bond_order": 1.0, "intrinsic_charge_e": -0.35}], "centre's_charge_e": {"intrinsic": 1.1, "Bader": 2.33}, "atoms_Å": "Al 0.000 0.000 0.000; C 0.011 0.730 1.804; H -0.543 0.378 2.672; H 0.625 1.596 2.056; C 1.276 1.055 -1.075; H 1.144 2.090 -0.734; H 2.266 0.769 -0.693; C 1.278 1.006 -2.596; H 2.071 1.620 -3.032; H 0.332 1.364 -3.010; H 1.420 -0.011 -2.970; C -2.146 -1.781 1.798; H -2.858 -2.611 1.788; H -1.404 -1.993 2.568; H -2.691 -0.882 2.090; C -1.514 -1.626 0.460; C -1.997 -0.841 -0.615; H -2.894 -0.239 -0.594; C -1.152 -1.046 -1.740; H -1.248 -0.561 -2.698; C -0.115 -1.898 -1.349; H 0.729 -2.193 -1.953; C -0.316 -2.234 0.019; H 0.309 -2.885 0.613"}}, {"species": "CH3", "spin_in_ωB97M-V": "doublet", "in_PBE0-D3(BJ)": {"bond_lengths_Å": {"C–H": [1.08]}, "atoms_Å": "C 0.000 0.000 0.000; H 0.208 0.568 0.894; H -0.318 -1.029 0.076; H 0.110 0.460 -0.970"}}, {"species": "AlH(C2H5)(MeCp)", "spin_in_ωB97M-V": "singlet", "in_PBE0-D3(BJ)": {"ligands": [{"ligand": "C2H5", "count": 1, "distances_Å": {"Al–C": [1.969]}, "summed_bond_order": 0.81, "intrinsic_charge_e": -0.37}, {"ligand": "MeCp", "count": 1, "distances_Å": {"Al–C": [2.254, 2.258, 2.276, 2.277, 2.308]}, "summed_bond_order": 1.04, "intrinsic_charge_e": -0.34}, {"ligand": "H", "count": 1, "distances_Å": {"Al–H": [1.604]}, "summed_bond_order": 0.86, "intrinsic_charge_e": -0.26}], "centre's_charge_e": {"intrinsic": 0.98, "Bader": 2.29}, "atoms_Å": "Al 0.000 0.000 0.000; C 0.487 -1.864 -0.406; H -0.453 -2.426 -0.308; H 1.084 -2.193 0.455; C 1.186 -2.235 -1.706; H 1.368 -3.310 -1.791; H 0.600 -1.940 -2.579; H 2.157 -1.740 -1.796; C -0.864 3.040 0.956; H -1.090 2.364 1.788; H -1.787 3.548 0.677; H -0.157 3.789 1.314; C -0.303 2.280 -0.192; C 1.058 1.951 -0.396; H 1.882 2.291 0.214; C 1.164 1.160 -1.575; H 2.075 0.755 -1.987; C -0.130 0.947 -2.066; H -0.395 0.352 -2.926; C -1.041 1.610 -1.194; H -2.115 1.637 -1.304; H -0.616 0.097 1.478"}}, {"species": "C2H4", "spin_in_ωB97M-V": "singlet", "in_PBE0-D3(BJ)": {"bond_lengths_Å": {"C–H": [1.08], "C–C": [1.32]}, "atoms_Å": "C 0.000 0.000 0.000; H 0.339 -0.491 0.905; H 0.673 0.726 -0.442; C -1.177 -0.274 -0.539; H -1.516 0.216 -1.444; H -1.849 -1.000 -0.097"}}, {"species": "Al(MeCp)", "spin_in_ωB97M-V": "singlet", "in_PBE0-D3(BJ)": {"ligands": [{"ligand": "MeCp", "count": 1, "distances_Å": {"Al–C": [2.328, 2.328, 2.331, 2.331, 2.351]}, "summed_bond_order": 1.25, "intrinsic_charge_e": -0.29}], "centre's_charge_e": {"intrinsic": 0.29, "Bader": 0.79}, "atoms_Å": "Al 0.000 0.000 0.000; C -1.715 -1.716 2.394; H -1.878 -2.562 1.726; H -0.804 -1.905 2.964; H -2.547 -1.690 3.103; C -1.629 -0.432 1.639; C -2.288 -0.125 0.427; H -2.911 -0.804 -0.136; C -1.987 1.210 0.075; H -2.331 1.727 -0.809; C -1.132 1.735 1.063; H -0.702 2.725 1.073; C -0.907 0.721 2.022; H -0.284 0.806 2.900"}}, {"species": "CH3CH2CH2CH3", "spin_in_ωB97M-V": "singlet", "in_PBE0-D3(BJ)": {"bond_lengths_Å": {"C–H": [1.09, 1.1], "C–C": [1.52]}, "atoms_Å": "C 0.000 0.000 0.000; H -0.063 -0.921 0.585; H -0.986 0.469 0.013; H 0.693 0.669 0.517; C 0.469 -0.283 -1.416; H -0.256 -0.929 -1.923; H 0.494 0.649 -1.991; C 1.840 -0.938 -1.469; H 2.565 -0.292 -0.962; H 1.814 -1.870 -0.895; C 2.308 -1.221 -2.885; H 1.616 -1.890 -3.402; H 3.294 -1.690 -2.898; H 2.372 -0.300 -3.470"}}], "relaxed_again_in_plane_waves": {"method": "From the same search, relaxed in rev-vdW-DF2 with the spin held, and with vibrations by finite differences. Its entropy is harmonic, at 1 bar, with softer modes raised to 50 cm⁻¹.", "species": [{"species": "Al(C2H5)2(MeCp)", "in_rev-vdW-DF2": {"spin": "singlet", "entropy_at_298_K_J_per_mol_K": 510, "wavenumbers_cm⁻¹_(imaginary_as_negative)": "12 40 47 62 100 117 130 162 204 210 229 259 276 309 323 340 537 554 580 597 612 623 642 773 776 822 848 866 891 900 929 932 939 963 972 1009 1017 1018 1036 1064 1176 1177 1216 1218 1220 1226 1339 1359 1362 1369 1380 1388 1395 1406 1435 1446 1446 1452 1457 1458 1487 2884 2912 2915 2916 2922 2939 2952 2966 2970 2980 2985 2993 3021 3122 3124 3139 3154"}}]}, "run_times": ["search over shapes, conformers and spins, with the learned potential OrbMol-v2 (28 atoms): 189 s on 16 vCPUs (AMD EPYC).", "rev-vdW-DF2 relaxations and vibrations in plane waves, in the DFT code (28 atoms): 1,836 s on 16 vCPUs (AMD EPYC).", "single points in four functionals in plane waves, in the DFT code, 6 runs (21 to 28 atoms): 89 to 214 s each on 16 vCPUs (AMD EPYC).", "PBE0-D3(BJ) relaxations and vibrations, in the DFT code (28 atoms): 173 s on 16 vCPUs (AMD EPYC).", "single points in four functionals, with PBE0's charges and bond orders, in the DFT code, 2 runs (28 atoms): 72 to 150 s each on 16 vCPUs (AMD EPYC).", "survey of the ways to fall apart, with the learned potential OrbMol-v2 (28 atoms): 62 s on 16 vCPUs (Intel Xeon).", "CCSD(T) in a triple-zeta basis, and MP2 in a quadruple-zeta one, in the DFT code, 3 runs (24 to 28 atoms): 29 to 57 s each on one H200.", "search over shapes, conformers and spins, with the learned potential OrbMol-v2, 10 runs (4 to 24 atoms): 13 to 336 s each on 4 vCPUs (AMD EPYC, Intel Xeon).", "PBE0-D3(BJ) relaxations and vibrations, in the DFT code, 3 runs (21 to 24 atoms): 358 to 574 s each on 8 vCPUs (AMD EPYC).", "single points in four functionals, with PBE0's charges and bond orders, in the DFT code, 3 runs (21 to 24 atoms): 119 to 135 s each on 8 vCPUs (AMD EPYC).", "CCSD(T) in a triple-zeta basis, and MP2 in a quadruple-zeta one, in the DFT code, 2 runs (21 to 22 atoms): 341 to 1,607 s each on 32 vCPUs (AMD EPYC).", "single points in four functionals in plane waves, in the DFT code, in which at least one calculation stopped for want of memory, 3 runs (21 to 24 atoms): 108 to 123 s each on 8 vCPUs (AMD EPYC).", "PBE0-D3(BJ) relaxations and vibrations, in the DFT code, 7 runs (4 to 15 atoms): 8 to 181 s each on 4 vCPUs (AMD EPYC).", "single points in four functionals, with PBE0's charges and bond orders, in the DFT code, 7 runs (4 to 15 atoms): 8 to 125 s each on 4 vCPUs (AMD EPYC).", "CCSD(T) in a triple-zeta basis, and MP2 in a quadruple-zeta one, in the DFT code, 3 runs (4 to 7 atoms): 4 to 9 s each on 4 vCPUs (AMD EPYC).", "single points in four functionals in plane waves, in the DFT code, 7 runs (4 to 15 atoms): 59 to 186 s each on 8 vCPUs (AMD EPYC).", "CCSD(T) in a triple-zeta basis, and MP2 in a quadruple-zeta one, in the DFT code, 4 runs (13 to 15 atoms): 16 to 203 s each on 16 vCPUs (AMD EPYC).", "search for a saddle point, with the learned potential OrbMol-v2, 6 runs (28 atoms): 275 to 467 s each on 16 vCPUs (AMD EPYC, Intel Xeon).", "PBE0-D3(BJ) saddle search and vibrations, in the DFT code (28 atoms): 114 s on 16 vCPUs (AMD EPYC)."]}